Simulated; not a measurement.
{"formula": "FeHBr4", "space_group": "Cc", "property": "effective masses", "method": {"name": "r²SCAN+U+rVV10 without spin–orbit coupling or phonons, as the bare bands' conductivity masses, averaged over each edge's carriers at 300 K", "program": "The DFT code and BoltzTraP2 26.3.1"}, "notes": ["A carrier's mass is the harmonic mean over directions.", "The distance to the next band is the least at one k-point, among the states within 0.1 eV of the edge.", "The masses are averaged over magnetic domains.", "The moments are held in their order, which a real crystal may have lost at 300 K. Another order, even of nearly the same energy, can halve or double a heavy mass.", "Values are capped at 50 mₑ. A heavier mass is only rough, and the interpolation's noise can make it far too light.", "These masses can depend strongly on the U, and with the same U two codes differed by a quarter in one of our tests. Real carriers in such a crystal may hop as small polarons, which are left out.", "The remaining notes are on the crystal's structure and ground state.", "In our tests on five chlorides and bromides, the gap in r²SCAN with a U was up to 1.5 eV too narrow.", "r²SCAN+U+rVV10 can choose the wrong magnetic order, or give one to a crystal that really has none."], "caution": "Some of these results are doubtful; see the notes after them.", "values": {"electron_mass_mₑ": "over 50", "electron_masses_by_direction_mₑ": {"at 14° from the normal to the ab plane": 39, "along b": 47, "at 14° from a": "over 50"}, "electron_density_of_states_mass_mₑ": 16, "effective_density_of_conduction_states_at_300_K_per_cm3": 1.6e+21, "distance_to_the_next_conduction_band_of_its_spin_eV": 0.0, "hole_mass_mₑ": 9.1, "hole_masses_by_direction_mₑ": {"at 14° from c": 4.1, "at 14° from the normal to the bc plane": 17, "along b": 36}, "hole_density_of_states_mass_mₑ": 8.2, "effective_density_of_valence_states_at_300_K_per_cm3": 5.9e+20, "distance_to_the_next_valence_band_of_its_spin_eV": 0.01}, "structure": {"cell": {"a": 8.712, "b": 12.371, "c": 7.736, "beta": 124.12}, "sites": [["Fe", "4a", 0, 0.1323, 0], ["H", "4a", 0.0795, 0.3526, 0.2479], ["Br", "4a", 0.035, 0.2518, 0.7984], ["Br", "4a", 0.2169, -0.0006, 0.1744], ["Br", "4a", 0.1981, 0.4609, 0.2761], ["Br", "4a", 0.4574, 0.2668, 0.738]], "relaxed_in": "r²SCAN+U+rVV10 (U = 2.5 eV on Fe)", "starting_structure": "a calculated one from the Alexandria database"}, "ground_state": {"method": "r²SCAN+U+rVV10", "program": "dft", "energy_above_hull_meV_per_atom": 76, "magnetic_order": "antiferromagnetic"}, "notes_on_the_results": {"notes": ["Electrons: 38.6 mₑ at 14° from the normal to the ab plane, 46.9 along b and 140 at 14° from a, with a harmonic mean of 55. Their density-of-states mass, with all bands and valleys, is 15.7 mₑ. At the edge's own wavevector, the next band of its spin lies 0.05 eV higher. Among the states within 0.1 eV of the edge, that vertical distance falls to zero.", "The magnetic cell is twice as large as the crystal's primitive cell. That folds the bands, so the next band can be the same one, brought from another wavevector.", "The remaining notes are on the crystal's structure and ground state.", "The crystal's relaxation moved far from the starting structure.", "In its magnetic order, a distortion strains the crystal by up to 0.3% and shifts atoms by up to 0.01 Å, which is averaged out in the structure that is given."], "on_the_method": {"known_error": "We have no test on magnets or on bands as narrow as its electrons' and holes', whose masses depend strongly on the functional and the U, and whose real carriers often hop as small polarons."}}, "run_times": {"this_property": ["r²SCAN+U+rVV10 single point with band energies, 5 runs (24 atoms, 54 k-points, spin-polarised): from 67 s (bands at 46 k-points) to 5.2 min (bands at 320 k-points) on 16 vCPUs, summing to 13 min.", "BoltzTraP2, band interpolation and Boltzmann transport (24 atoms, 36 bands, 508 irreducible k-points): 12 s on 4 vCPUs (AMD EPYC).", "Together these used 3.4 vCPU-hours."]}}